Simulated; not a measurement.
{"material": "amorphous Mg₀.₅Ti₀.₅O₁.₂₉N₀.₁₄ on SiGe₃", "family": "amorphous insulators on silicon, germanium and other cubic channels", "design": {"channel": "SiGe3", "host": "Mg", "guest": "Ti", "share": 0.5, "nitrogen": 0.1}, "what": "one periodic stack of amorphous Mg₀.₅Ti₀.₅O₁.₂₉N₀.₁₄ and SiGe₃(001), with two interfaces", "formula": "Mg29Ti29Ge64N10O88Si24", "method": "A stack is periodic, with two abrupt interfaces on SiGe₃(001), and has no native oxide, interlayer, hydrogen or fixed charge. The insulator has just enough extra anions to take the electrons of the faces' cut bonds. The channel is an unstrained, ordered cell of eight atoms, and not a random alloy. The insulator was melted and quenched between the faces by the learned potential PET-MAD, with every mass set to 25 u, under restraints that keep the channel whole, its back bonds free of anions, the anions apart and the film unpolarised. Then r²SCAN relaxed it for up to about eight steps at one k-point, with the channel's inner planes held, and lined up the two sides by the potentials at their atoms. The insulator's edges are medians over 6 cells of the glass alone, which PET-MAD quenched and r²SCAN relaxed. They are from PBE0 with 1/ε∞ of exact exchange, in one snapshot of PET-MAD's zero-point and 300 K vibrations. The channel's edges are HSE06's at r²SCAN's lattice, with the valence edge raised as spin–orbit coupling raises r²SCAN's. The code is our DFT code, but for the channel's lattice and spin–orbit shift and the glass's ε∞, which are VASP's.", "check_against_measurements": {"summary": "This method failed its check, against internal photoemission from one group on 12 channels and photoemission from seven groups on silicon. Between channels, a change in the insulator's conduction edge over the channel's valence edge was 0.68 eV off (root mean square), where 0.5 was allowed and predicting no change gives 0.70. A change of insulator was 0.69 eV off for electrons, against 0.64, and 0.87 for holes, against 0.92. Without silica, both were about twice as far off as predicting no change. Against internal photoemission, the conduction edges of insulators other than silica lay 0.5 eV too low on silicon, on average, and 0.5 eV too high on germanium. Barriers for holes were 0.7 eV too high on average, and Al₂O₃'s and HfO₂'s on silicon 0.9 to 2.3 eV too high. Nine of the alloy channels weren't compared, SiGe among them. The channel's gap, which the barrier for electrons subtracts, is unchecked, as are the density, the permittivity and the bonds.", "properties": {}}, "caveats": ["The potential feels no long-range field, and it sets where the ions near the interface end up, and so the interface's dipole. Melting eight pairs again in r²SCAN moved their mean barriers by up to 0.7 eV, and the standard errors leave that out.", "A stack has a gap if r²SCAN gives it over 0.3 eV at its one k-point. The others are averaged in, and the mean is unsound if they are the majority.", "By our own rule, a cell is partly crystallised if its cations' strongest Bragg peak is over half a perfect crystal's. Glassy ones have 0.15 to 0.4 of it, and some lie between.", "The hybrid's gaps of these glasses can miss those of real films by about 2 eV either way. Silica's is 9.9 eV against a measured 8.9 (Afanas'ev and Stesmans, 2000)."], "this_stack": {"electron_barrier_ev": 1.434, "hole_barrier_ev": 2.505, "r2scan_gap_at_one_k_point_ev": 0.575}, "mean_of_all_stacks": {"electron_barrier_ev": 1.401, "hole_barrier_ev": 2.536, "percent_with_a_gap": 100.0}, "partly_crystallised": false, "strongest_bragg_peak_of_the_cations": 0.248, "mean_atom_of_the_channel_faces": {"bonds_to_insulator_anions": 1.938, "bonds_to_insulator_cations": 0.125, "bonds_along_the_face": 0.0, "share_with_under_four_bonds": 0.062}, "largest_force_left_ev_angstrom": 0.064, "quench_ps": 14.4, "structure_from_learned_potential": {"lattice_angstrom": [[11.229, 0.0, 0.0], [0.0, 11.229, 0.0], [0.0, 0.0, 31.575]], "sites_fractional": [["Ge", 0.019, 0.0031, 0.4466], ["Ge", 0.2348, 0.221, 0.4467], ["Ge", 0.0217, 0.5, 0.4503], ["Ge", 0.2373, 0.7236, 0.4459], ["Ge", 0.5347, 0.0141, 0.445], ["Ge", 0.7213, 0.2353, 0.446], ["Ge", 0.509, 0.4983, 0.4462], ["Ge", 0.7371, 0.7145, 0.4371], ["Ge", 0.3776, 0.1117, 0.4017], ["Ge", 0.3724, 0.6122, 0.4006], ["Ge", 0.8735, 0.1236, 0.404], ["Ge", 0.8823, 0.5997, 0.3985], ["Si", 0.1297, 0.3674, 0.402], ["Si", 0.1328, 0.87, 0.401], ["Si", 0.6232, 0.3721, 0.3982], ["Si", 0.6324, 0.8728, 0.3989], ["Si", 0.2489, 0.9959, 0.3567], ["Si", 0.2464, 0.4932, 0.3566], ["Si", 0.753, 0.9994, 0.3569], ["Si", 0.746, 0.4926, 0.3549], ["Ge", 0.9992, 0.2498, 0.3579], ["Ge", 1.0, 0.7482, 0.3577], ["Ge", 0.4953, 0.2474, 0.3567], ["Ge", 0.4981, 0.7484, 0.3575], ["Ge", 0.1264, 0.1236, 0.3112], ["Ge", 0.3736, 0.3764, 0.3112], ["Ge", 0.1264, 0.6236, 0.3112], ["Ge", 0.3736, 0.8764, 0.3112], ["Ge", 0.6264, 0.1236, 0.3112], ["Ge", 0.8736, 0.3764, 0.3112], ["Ge", 0.6264, 0.6236, 0.3112], ["Ge", 0.8736, 0.8764, 0.3112], ["Ge", 0.0014, 0.9986, 0.2657], ["Ge", 0.2486, 0.2514, 0.2657], ["Ge", 0.0014, 0.4986, 0.2657], ["Ge", 0.2486, 0.7514, 0.2657], ["Ge", 0.5014, 0.9986, 0.2657], ["Ge", 0.7486, 0.2514, 0.2657], ["Ge", 0.5014, 0.4986, 0.2657], ["Ge", 0.7486, 0.7514, 0.2657], ["Ge", 0.3736, 0.1236, 0.2213], ["Ge", 0.3736, 0.6236, 0.2213], ["Ge", 0.8736, 0.1236, 0.2213], ["Ge", 0.8736, 0.6236, 0.2213], ["Si", 0.1264, 0.3764, 0.2213], ["Si", 0.1264, 0.8764, 0.2213], ["Si", 0.6264, 0.3764, 0.2213], ["Si", 0.6264, 0.8764, 0.2213], ["Si", 0.2486, 0.9986, 0.1778], ["Si", 0.2486, 0.4986, 0.1778], ["Si", 0.7486, 0.9986, 0.1778], ["Si", 0.7486, 0.4986, 0.1778], ["Ge", 0.0014, 0.2514, 0.1778], ["Ge", 0.0014, 0.7514, 0.1778], ["Ge", 0.5014, 0.2514, 0.1778], ["Ge", 0.5014, 0.7514, 0.1778], ["Ge", 0.1264, 0.1236, 0.1334], ["Ge", 0.3736, 0.3764, 0.1334], ["Ge", 0.1264, 0.6236, 0.1334], ["Ge", 0.3736, 0.8764, 0.1334], ["Ge", 0.6264, 0.1236, 0.1334], ["Ge", 0.8736, 0.3764, 0.1334], ["Ge", 0.6264, 0.6236, 0.1334], ["Ge", 0.8736, 0.8764, 0.1334], ["Ge", 0.9967, 0.0034, 0.0853], ["Ge", 0.2483, 0.252, 0.0866], ["Ge", 0.004, 0.496, 0.0885], ["Ge", 0.2463, 0.7504, 0.0906], ["Ge", 0.5108, 0.9946, 0.0886], ["Ge", 0.748, 0.255, 0.087], ["Ge", 0.5016, 0.5021, 0.087], ["Ge", 0.748, 0.7566, 0.0843], ["Ge", 0.3821, 0.1207, 0.0468], ["Ge", 0.3621, 0.6209, 0.0461], ["Ge", 0.8663, 0.1314, 0.0396], ["Ge", 0.8752, 0.6178, 0.045], ["Si", 0.1301, 0.3814, 0.0419], ["Si", 0.1299, 0.8735, 0.0458], ["Si", 0.6376, 0.3948, 0.0417], ["Si", 0.6358, 0.8952, 0.0369], ["Si", 0.2771, 0.9739, 0.0072], ["Si", 0.2326, 0.518, 0.9965], ["Si", 0.7261, 0.0538, 0.9869], ["Si", 0.7811, 0.4926, 0.9938], ["Ge", 0.982, 0.281, 0.998], ["Ge", 0.023, 0.7252, 0.0036], ["Ge", 0.5307, 0.2378, 0.0096], ["Ge", 0.4761, 0.7712, 0.0085], ["Mg", 0.1397, 0.0058, 0.6315], ["O", 0.6736, 0.7077, 0.8904], ["Ti", 0.9489, 0.4191, 0.9114], ["Ti", 0.0312, 0.8534, 0.9092], ["O", 0.5001, 0.7502, 0.8014], ["Mg", 0.6228, 0.2723, 0.9154], ["O", 0.7107, 0.0753, 0.5713], ["O", 0.0829, 0.8307, 0.6466], ["O", 0.3253, 0.8162, 0.5798], ["Mg", 0.5078, 0.3671, 0.7447], ["O", 0.8686, 0.5389, 0.8854], ["Mg", 0.6476, 0.637, 0.5187], ["Mg", 0.895, 0.1269, 0.9137], ["O", 0.1315, 0.6185, 0.9856], ["Mg", 0.7262, 0.5262, 0.8455], ["O", 0.1904, 0.1223, 0.5849], ["O", 0.2078, 0.1685, 0.6655], ["O", 0.6537, 0.9682, 0.74], ["O", 0.2747, 0.5614, 0.7701], ["N", 0.9779, 0.4564, 0.5032], ["O", 0.9407, 0.1619, 0.5241], ["O", 0.472, 0.0791, 0.8126], ["O", 0.6592, 0.5202, 0.5639], ["Ti", 0.3613, 0.3689, 0.531], ["O", 0.1071, 0.6349, 0.4553], ["Mg", 0.2446, 0.4064, 0.9012], ["O", 0.4891, 0.249, 0.5486], ["O", 0.075, 0.0027, 0.7052], ["Mg", 0.0401, 0.6129, 0.8555], ["O", 0.9633, 0.9243, 0.4935], ["Ti", 0.9828, 0.8778, 0.7174], ["O", 0.5461, 0.7284, 0.5568], ["Ti", 0.4277, 0.6656, 0.6947], ["O", 0.3109, 0.9548, 0.6529], ["O", 0.2589, 0.2268, 0.9001], ["Ti", 0.1489, 0.6584, 0.7751], ["Ti", 0.362, 0.1303, 0.6845], ["O", 0.8026, 0.4168, 0.6626], ["Mg", 0.8259, 0.6831, 0.9201], ["Ti", 0.5603, 0.6184, 0.9152], ["Mg", 0.3424, 0.8398, 0.9164], ["O", 0.2489, 0.507, 0.5508], ["O", 0.761, 0.5644, 0.7366], ["Ti", 0.8627, 0.1733, 0.6119], ["O", 0.1266, 0.1066, 0.4684], ["Ti", 0.1337, 0.2639, 0.6184], ["Ti", 0.4206, 0.8864, 0.6178], ["O", 0.1985, 0.0612, 0.9779], ["Mg", 0.2419, 0.9062, 0.7123], ["Mg", 0.226, 0.6947, 0.551], ["Ti", 0.826, 0.2449, 0.831], ["O", 0.5155, 0.9847, 0.8805], ["Mg", 0.4898, 0.8844, 0.7536], ["N", 0.266, 0.2762, 0.4985], ["O", 0.5715, 0.5041, 0.8073], ["O", 0.2876, 0.603, 0.6716], ["Ti", 0.4802, 0.3903, 0.8411], ["O", 0.4769, 0.7358, 0.6437], ["O", 0.7248, 0.5818, 0.9592], ["O", 0.5087, 0.683, 0.9642], ["O", 0.347, 0.4785, 0.855], ["O", 0.2941, 0.0084, 0.9032], ["N", 0.7413, 0.1617, 0.6514], ["O", 0.9442, 0.5202, 0.5943], ["Mg", 0.4256, 0.8342, 0.5278], ["Mg", 0.3614, 0.6516, 0.8303], ["Mg", 0.5717, 0.8177, 0.8549], ["O", 0.188, 0.7055, 0.8277], ["Ti", 0.613, 0.6453, 0.7731], ["Ti", 0.803, 0.2665, 0.6964], ["N", 0.4149, 0.3111, 0.7975], ["O", 0.5903, 0.7428, 0.7249], ["O", 0.911, 0.2845, 0.8823], ["O", 0.0893, 0.4854, 0.8992], ["Mg", 0.6856, 0.8549, 0.6912], ["O", 0.253, 0.1104, 0.8254], ["O", 0.6151, 0.6236, 0.4574], ["O", 0.1587, 0.6166, 0.6056], ["O", 0.8674, 0.8306, 0.5649], ["Mg", 0.7812, 0.4783, 0.6049], ["O", 0.5961, 0.4579, 0.8937], ["Mg", 0.5646, 0.088, 0.5303], ["O", 0.8576, 0.8539, 0.6813], ["O", 0.297, 0.4562, 0.9578], ["Ti", 0.9327, 0.7738, 0.5188], ["O", 0.1739, 0.2077, 0.7579], ["O", 0.8112, 0.0122, 0.9495], ["Ti", 0.6176, 0.076, 0.6223], ["Mg", 0.8377, 0.8136, 0.8197], ["Ti", 0.056, 0.5071, 0.5563], ["O", 0.7928, 0.7212, 0.4916], ["O", 0.8096, 0.3931, 0.8124], ["O", 0.3959, 0.2504, 0.7204], ["O", 0.1572, 0.4105, 0.6458], ["N", 0.4797, 0.4512, 0.4988], ["N", 0.8852, 0.3979, 0.9716], ["Ti", 0.7778, 0.0336, 0.7647], ["O", 0.6747, 0.5979, 0.6438], ["N", 0.6294, 0.1661, 0.9724], ["Mg", 0.3738, 0.1647, 0.5885], ["Mg", 0.1259, 0.1809, 0.5299], ["N", 0.3659, 0.0279, 0.7343], ["Ti", 0.3543, 0.1526, 0.7732], ["O", 0.9497, 0.1538, 0.8113], ["Ti", 0.3776, 0.1088, 0.8673], ["O", 0.9468, 0.0278, 0.6035], ["Mg", 0.8663, 0.0088, 0.5455], ["O", 0.3658, 0.8779, 0.9816], ["O", 0.1326, 0.3392, 0.8293], ["O", 0.8539, 0.1254, 0.7272], ["Ti", 0.1126, 0.1965, 0.8103], ["Ti", 0.6209, 0.0679, 0.8451], ["O", 0.7362, 0.6774, 0.8078], ["Mg", 0.6195, 0.3641, 0.5345], ["O", 0.7078, 0.1556, 0.7988], ["O", 0.0388, 0.0213, 0.9011], ["O", 0.0628, 0.3286, 0.5649], ["O", 0.0527, 0.6811, 0.5359], ["O", 0.4927, 0.2366, 0.876], ["O", 0.9442, 0.7712, 0.8688], ["O", 0.7269, 0.168, 0.878], ["O", 0.4408, 0.7116, 0.8854], ["O", 0.5209, 0.5289, 0.7175], ["O", 0.4754, 0.1545, 0.6424], ["Mg", 0.9854, 0.4327, 0.6655], ["Ti", 0.1325, 0.6755, 0.6601], ["O", 0.1711, 0.7984, 0.9143], ["O", 0.015, 0.5791, 0.792], ["Ti", 0.2772, 0.4879, 0.6134], ["O", 0.0178, 0.5972, 0.6831], ["O", 0.9441, 0.3432, 0.7226], ["O", 0.806, 0.3148, 0.5763], ["O", 0.4852, 0.9581, 0.4937], ["O", 0.951, 0.773, 0.955], ["O", 0.0364, 0.2192, 0.9485], ["O", 0.757, 0.3234, 0.4928], ["O", 0.3024, 0.3295, 0.5936], ["O", 0.361, 0.7794, 0.7247], ["O", 0.1159, 0.778, 0.7317], ["Mg", 0.2626, 0.4118, 0.7988], ["Mg", 0.057, 0.1869, 0.7084], ["Ti", 0.6844, 0.5017, 0.694], ["O", 0.2938, 0.7558, 0.4963], ["Ti", 0.5574, 0.622, 0.6018], ["Ti", 0.1675, 0.1138, 0.9247], ["O", 0.6691, 0.3378, 0.7194], ["O", 0.4724, 0.0076, 0.5802], ["O", 0.5992, 0.9311, 0.6447], ["O", 0.8962, 0.9022, 0.7684], ["Mg", 0.92, 0.8629, 0.6234], ["N", 0.9808, 0.2423, 0.6461], ["Mg", 0.8988, 0.4716, 0.7638], ["N", 0.6327, 0.1219, 0.4697], ["O", 0.706, 0.9349, 0.8304], ["O", 0.4411, 0.5177, 0.6104], ["Ti", 0.8965, 0.3143, 0.5281]]}, "structure_after_r2scan": {"lattice_angstrom": [[11.229, 0.0, 0.0], [0.0, 11.229, 0.0], [0.0, 0.0, 31.575]], "sites_fractional": [["Ge", 0.0184, 0.0061, 0.4447], ["Ge", 0.2343, 0.2231, 0.445], ["Ge", 0.0197, 0.5024, 0.4479], ["Ge", 0.2333, 0.7255, 0.4436], ["Ge", 0.5332, 0.0145, 0.4436], ["Ge", 0.7186, 0.2359, 0.4445], ["Ge", 0.5064, 0.5005, 0.444], ["Ge", 0.7336, 0.7151, 0.4352], ["Ge", 0.377, 0.1124, 0.4013], ["Ge", 0.3707, 0.6146, 0.3996], ["Ge", 0.8728, 0.1261, 0.404], ["Ge", 0.8791, 0.6008, 0.3977], ["Si", 0.1288, 0.368, 0.4013], ["Si", 0.1308, 0.8725, 0.4002], ["Si", 0.622, 0.3731, 0.3978], ["Si", 0.6316, 0.8744, 0.3984], ["Si", 0.2489, 0.997, 0.3558], ["Si", 0.2462, 0.4935, 0.3558], ["Si", 0.7534, 0.0002, 0.3564], ["Si", 0.745, 0.4922, 0.354], ["Ge", 0.9992, 0.2498, 0.357], ["Ge", 0.9994, 0.7483, 0.357], ["Ge", 0.4952, 0.2477, 0.3559], ["Ge", 0.4988, 0.7488, 0.3567], ["Ge", 0.1264, 0.1236, 0.3112], ["Ge", 0.3736, 0.3764, 0.3112], ["Ge", 0.1264, 0.6236, 0.3112], ["Ge", 0.3736, 0.8764, 0.3112], ["Ge", 0.6264, 0.1236, 0.3112], ["Ge", 0.8736, 0.3764, 0.3112], ["Ge", 0.6264, 0.6236, 0.3112], ["Ge", 0.8736, 0.8764, 0.3112], ["Ge", 0.0014, 0.9986, 0.2657], ["Ge", 0.2486, 0.2514, 0.2657], ["Ge", 0.0014, 0.4986, 0.2657], ["Ge", 0.2486, 0.7514, 0.2657], ["Ge", 0.5014, 0.9986, 0.2657], ["Ge", 0.7486, 0.2514, 0.2657], ["Ge", 0.5014, 0.4986, 0.2657], ["Ge", 0.7486, 0.7514, 0.2657], ["Ge", 0.3736, 0.1236, 0.2213], ["Ge", 0.3736, 0.6236, 0.2213], ["Ge", 0.8736, 0.1236, 0.2213], ["Ge", 0.8736, 0.6236, 0.2213], ["Si", 0.1264, 0.3764, 0.2213], ["Si", 0.1264, 0.8764, 0.2213], ["Si", 0.6264, 0.3764, 0.2213], ["Si", 0.6264, 0.8764, 0.2213], ["Si", 0.2486, 0.9986, 0.1778], ["Si", 0.2486, 0.4986, 0.1778], ["Si", 0.7486, 0.9986, 0.1778], ["Si", 0.7486, 0.4986, 0.1778], ["Ge", 0.0014, 0.2514, 0.1778], ["Ge", 0.0014, 0.7514, 0.1778], ["Ge", 0.5014, 0.2514, 0.1778], ["Ge", 0.5014, 0.7514, 0.1778], ["Ge", 0.1264, 0.1236, 0.1334], ["Ge", 0.3736, 0.3764, 0.1334], ["Ge", 0.1264, 0.6236, 0.1334], ["Ge", 0.3736, 0.8764, 0.1334], ["Ge", 0.6264, 0.1236, 0.1334], ["Ge", 0.8736, 0.3764, 0.1334], ["Ge", 0.6264, 0.6236, 0.1334], ["Ge", 0.8736, 0.8764, 0.1334], ["Ge", 0.9956, 0.0048, 0.0856], ["Ge", 0.2469, 0.2533, 0.0868], ["Ge", 0.0033, 0.4973, 0.0884], ["Ge", 0.2458, 0.7502, 0.0903], ["Ge", 0.5091, 0.9965, 0.0881], ["Ge", 0.7474, 0.2542, 0.0866], ["Ge", 0.4996, 0.5042, 0.0872], ["Ge", 0.7458, 0.7585, 0.0848], ["Ge", 0.3772, 0.1211, 0.0458], ["Ge", 0.3618, 0.6231, 0.0444], ["Ge", 0.8673, 0.1332, 0.0382], ["Ge", 0.874, 0.6215, 0.0451], ["Si", 0.1299, 0.3835, 0.0411], ["Si", 0.1273, 0.8748, 0.0459], ["Si", 0.6362, 0.398, 0.0413], ["Si", 0.6339, 0.8973, 0.0355], ["Si", 0.2719, 0.9747, 0.006], ["Si", 0.2288, 0.5225, 0.9955], ["Si", 0.727, 0.0552, 0.986], ["Si", 0.7807, 0.4977, 0.9936], ["Ge", 0.9812, 0.2864, 0.9971], ["Ge", 0.0207, 0.7288, 0.0031], ["Ge", 0.535, 0.234, 0.0118], ["Ge", 0.4733, 0.7753, 0.0074], ["Mg", 0.1333, 0.0117, 0.6288], ["O", 0.6644, 0.7124, 0.8885], ["Ti", 0.9404, 0.4298, 0.9104], ["Ti", 0.0208, 0.8615, 0.9091], ["O", 0.4915, 0.759, 0.7992], ["Mg", 0.6162, 0.2773, 0.9144], ["O", 0.7035, 0.078, 0.5697], ["O", 0.0805, 0.8378, 0.6437], ["O", 0.3195, 0.8202, 0.5774], ["Mg", 0.4991, 0.3713, 0.7411], ["O", 0.8616, 0.5492, 0.8841], ["Mg", 0.6459, 0.642, 0.5168], ["Mg", 0.8908, 0.1357, 0.9134], ["O", 0.1279, 0.623, 0.9843], ["Mg", 0.7185, 0.5371, 0.8445], ["O", 0.1851, 0.1279, 0.5828], ["O", 0.2016, 0.1745, 0.6636], ["O", 0.6431, 0.9748, 0.7384], ["O", 0.2648, 0.5706, 0.7687], ["N", 0.9739, 0.4574, 0.5008], ["O", 0.9355, 0.1653, 0.5209], ["O", 0.4622, 0.0863, 0.8112], ["O", 0.6548, 0.5234, 0.5613], ["Ti", 0.3564, 0.3736, 0.529], ["O", 0.1027, 0.6381, 0.4525], ["Mg", 0.237, 0.412, 0.8997], ["O", 0.484, 0.2529, 0.547], ["O", 0.0666, 0.0114, 0.7039], ["Mg", 0.0324, 0.6228, 0.855], ["O", 0.9601, 0.9284, 0.4914], ["Ti", 0.9726, 0.8891, 0.7177], ["O", 0.5447, 0.7344, 0.5545], ["Ti", 0.4215, 0.6707, 0.6917], ["O", 0.3047, 0.962, 0.6504], ["O", 0.2534, 0.2319, 0.8986], ["Ti", 0.1379, 0.6665, 0.7744], ["Ti", 0.3548, 0.1339, 0.6824], ["O", 0.797, 0.4232, 0.6612], ["Mg", 0.816, 0.6909, 0.9199], ["Ti", 0.5482, 0.625, 0.9125], ["Mg", 0.3311, 0.8444, 0.9146], ["O", 0.2382, 0.5091, 0.5484], ["O", 0.7511, 0.5695, 0.7358], ["Ti", 0.8589, 0.1794, 0.6105], ["O", 0.1262, 0.109, 0.4666], ["Ti", 0.1283, 0.2693, 0.6161], ["Ti", 0.4142, 0.8916, 0.6155], ["O", 0.1921, 0.057, 0.9755], ["Mg", 0.2314, 0.9119, 0.7099], ["Mg", 0.2188, 0.6983, 0.5484], ["Ti", 0.8185, 0.2533, 0.8303], ["O", 0.5072, 0.9924, 0.8786], ["Mg", 0.4795, 0.8884, 0.7507], ["N", 0.2606, 0.2805, 0.4971], ["O", 0.5631, 0.5161, 0.8066], ["O", 0.2822, 0.6065, 0.6678], ["Ti", 0.4728, 0.3982, 0.839], ["O", 0.4706, 0.7398, 0.6407], ["O", 0.7238, 0.5854, 0.959], ["O", 0.5059, 0.6899, 0.9622], ["O", 0.3388, 0.4842, 0.8528], ["O", 0.2858, 0.0126, 0.9001], ["N", 0.7347, 0.1685, 0.6494], ["O", 0.9393, 0.5216, 0.5927], ["Mg", 0.4206, 0.8345, 0.5253], ["Mg", 0.3528, 0.658, 0.8275], ["Mg", 0.5636, 0.8257, 0.8529], ["O", 0.1789, 0.7139, 0.8266], ["Ti", 0.6075, 0.654, 0.7717], ["Ti", 0.7968, 0.2721, 0.6944], ["N", 0.4087, 0.3189, 0.7952], ["O", 0.5825, 0.748, 0.7225], ["O", 0.9025, 0.2942, 0.8821], ["O", 0.0822, 0.4923, 0.8978], ["Mg", 0.6792, 0.8624, 0.69], ["O", 0.2454, 0.1181, 0.8233], ["O", 0.6102, 0.6273, 0.4559], ["O", 0.1516, 0.6221, 0.6028], ["O", 0.8638, 0.8365, 0.5634], ["Mg", 0.7755, 0.4802, 0.6029], ["O", 0.5876, 0.4645, 0.8922], ["Mg", 0.5583, 0.0913, 0.5286], ["O", 0.8518, 0.8612, 0.68], ["O", 0.2914, 0.4634, 0.9558], ["Ti", 0.9278, 0.7795, 0.517], ["O", 0.1687, 0.2177, 0.7563], ["O", 0.8078, 0.0151, 0.9471], ["Ti", 0.6112, 0.0812, 0.6205], ["Mg", 0.8301, 0.8246, 0.8194], ["Ti", 0.0504, 0.5095, 0.554], ["O", 0.7888, 0.7255, 0.4897], ["O", 0.8007, 0.4017, 0.8117], ["O", 0.3882, 0.2538, 0.7186], ["O", 0.1496, 0.4163, 0.6432], ["N", 0.4735, 0.4551, 0.4968], ["N", 0.8845, 0.4036, 0.971], ["Ti", 0.7654, 0.042, 0.7637], ["O", 0.6664, 0.5996, 0.6414], ["N", 0.6305, 0.1695, 0.9724], ["Mg", 0.3683, 0.1702, 0.5865], ["Mg", 0.12, 0.1852, 0.5276], ["N", 0.3564, 0.0327, 0.7325], ["Ti", 0.3457, 0.1588, 0.771], ["O", 0.9423, 0.1644, 0.8102], ["Ti", 0.3709, 0.1156, 0.8652], ["O", 0.9418, 0.0338, 0.6014], ["Mg", 0.8594, 0.0145, 0.5436], ["O", 0.3604, 0.8794, 0.9802], ["O", 0.1256, 0.3472, 0.8275], ["O", 0.8423, 0.1315, 0.7259], ["Ti", 0.1057, 0.2047, 0.8085], ["Ti", 0.6132, 0.0773, 0.8443], ["O", 0.7294, 0.6884, 0.8063], ["Mg", 0.6133, 0.3678, 0.5319], ["O", 0.6984, 0.165, 0.7982], ["O", 0.0322, 0.0287, 0.8986], ["O", 0.0554, 0.3303, 0.5631], ["O", 0.0458, 0.6834, 0.533], ["O", 0.4879, 0.2426, 0.874], ["O", 0.9347, 0.7798, 0.8684], ["O", 0.7214, 0.1742, 0.8774], ["O", 0.4312, 0.7184, 0.8832], ["O", 0.5116, 0.5328, 0.7141], ["O", 0.4686, 0.1605, 0.6407], ["Mg", 0.9786, 0.4409, 0.6632], ["Ti", 0.1279, 0.6821, 0.657], ["O", 0.1604, 0.8047, 0.9127], ["O", 0.0052, 0.5861, 0.7913], ["Ti", 0.2699, 0.4934, 0.6111], ["O", 0.0136, 0.6052, 0.6806], ["O", 0.9387, 0.3499, 0.7211], ["O", 0.8017, 0.3172, 0.5746], ["O", 0.4801, 0.9607, 0.4923], ["O", 0.9451, 0.7768, 0.9549], ["O", 0.0335, 0.2215, 0.9477], ["O", 0.7512, 0.3268, 0.491], ["O", 0.2963, 0.334, 0.5919], ["O", 0.3518, 0.7856, 0.7207], ["O", 0.1042, 0.7891, 0.7324], ["Mg", 0.2547, 0.4187, 0.7961], ["Mg", 0.0529, 0.1962, 0.7064], ["Ti", 0.6769, 0.5065, 0.6922], ["O", 0.2895, 0.7558, 0.4943], ["Ti", 0.5519, 0.6267, 0.599], ["Ti", 0.1623, 0.1167, 0.9228], ["O", 0.6607, 0.3437, 0.7165], ["O", 0.4655, 0.0136, 0.5785], ["O", 0.592, 0.9368, 0.6433], ["O", 0.8856, 0.9137, 0.7682], ["Mg", 0.9159, 0.8696, 0.6222], ["N", 0.975, 0.248, 0.6446], ["Mg", 0.89, 0.4777, 0.7623], ["N", 0.6294, 0.1235, 0.4685], ["O", 0.6973, 0.9432, 0.8293], ["O", 0.4329, 0.5241, 0.605], ["Ti", 0.8911, 0.3175, 0.5258]]}, "definitions": "The barrier for holes is the channel's valence edge less the insulator's, and that for electrons is the insulator's conduction edge less the channel's. By our own rule, the glass's valence edge passes over one filled level for every 20 anions, which in oxides usually puts it 0.2 to 0.7 eV under the highest, and with nitrogen can put it further. Its conduction edge passes over up to as many empty levels that are spread over fewer than ten atoms.", "run_times": ["r²SCAN and HSE06 on the channel's crystal in our DFT code (8 atoms): 227 s on 16 vCPUs (AMD EPYC).", "melt, quench and vibrations of the glass with PET-MAD, 6 runs (112 atoms): 2,342 to 2,683 s each on 4 vCPUs (AMD EPYC).", "r²SCAN relaxation of the glass in our DFT code, 6 runs (112 atoms): 168 to 383 s each on 16 vCPUs (AMD EPYC, Intel Xeon).", "levels of the glass in our DFT code, once with HSE06 and twice with dielectric-dependent PBE0, 6 runs (112 atoms): 329 to 801 s each on 16 vCPUs (AMD EPYC, Intel Xeon).", "melt and quench of the insulator on the channel with PET-MAD, 10 runs (244 atoms): 543 to 1,550 s each on 16 vCPUs (AMD EPYC, Intel Xeon).", "r²SCAN relaxation of the stack in our DFT code, 10 runs (244 atoms): 250 to 735 s each on 16 vCPUs (AMD EPYC, Intel Xeon)."]}